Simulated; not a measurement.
{"formula": "SrIn2CrBr6", "space_group": "P-1", "property": "effective masses", "method": {"name": "r²SCAN+U+rVV10 without spin–orbit coupling or phonons, as the bare bands' conductivity masses, averaged over each edge's carriers at 300 K", "program": "The DFT code and BoltzTraP2 26.3.1"}, "notes": ["A carrier's mass is the harmonic mean over directions.", "The distance to the next band is the least at one k-point, among the states within 0.1 eV of the edge.", "A density-of-states mass is that of one band with both spins which would hold as many carriers.", "Spin–orbit coupling on its heavy atoms can change the masses markedly.", "The moments are held in their order, which a real crystal may have lost at 300 K. Another order, even of nearly the same energy, can halve or double a heavy mass.", "Values are capped at 50 mₑ. A heavier mass is only rough, and the interpolation's noise can make it far too light.", "These masses can depend strongly on the U, and with the same U two codes differed by a quarter in one of our tests. Real carriers in such a crystal may hop as small polarons, which are left out.", "Coordinates of k are in the reciprocal axes of the conventional cell.", "The remaining notes are on the crystal's structure and ground state.", "In our tests on five chlorides and bromides, the gap in r²SCAN with a U was up to 1.5 eV too narrow.", "r²SCAN+U+rVV10 can choose the wrong magnetic order, or give one to a crystal that really has none."], "caution": "Some of these results are doubtful; see the notes after them.", "values": {"electron_mass_mₑ": 3.7, "electron_masses_by_direction_mₑ": {"at 5° from [110]": 2.1, "at 8° from [1−10]": 3.2, "at 4° from the normal to the ab plane": "over 50"}, "electron_density_of_states_mass_mₑ": 3.7, "effective_density_of_conduction_states_at_300_K_per_cm3": 1.8e+20, "conduction_bottom_at": "Γ", "distance_to_the_next_conduction_band_of_its_spin_eV": 1.05, "distance_to_the_conduction_bottom_of_the_other_spin_eV": 1.02, "hole_mass_mₑ": 2.2, "hole_masses_by_direction_mₑ": {"at 2° from the normal to the ab plane": 0.85, "at 3° from [110]": 9.0, "at 4° from [1−10]": 16}, "hole_density_of_states_mass_mₑ": 2.8, "effective_density_of_valence_states_at_300_K_per_cm3": 1.2e+20, "valence_top_at": "zone-boundary point k = (0.5, 0, 0)", "distance_to_the_next_valence_band_of_its_spin_eV": 0.49, "distance_to_the_valence_top_of_the_other_spin_eV": 0.79}, "structure": {"cell": {"a": 7.419, "b": 7.616, "c": 7.724, "alpha": 59.75, "beta": 64.49, "gamma": 89.34}, "sites": [["Sr", "1a", 0, 0, 0], ["In", "2i", 0.2853, 0.7528, 0.5257], ["Cr", "1e", 0.5, 0.5, 0], ["Br", "2i", 0.1767, 0.6321, 0.0451], ["Br", "2i", 0.2816, 0.1825, 0.4958], ["Br", "2i", 0.3638, 0.2354, 0.9447]], "relaxed_in": "r²SCAN+U+rVV10 (U = 1 eV on Cr)", "starting_structure": "a calculated one from the Alexandria database"}, "ground_state": {"method": "r²SCAN+U+rVV10", "program": "dft", "energy_above_hull_meV_per_atom": 69, "magnetic_order": "ferromagnetic", "kind_of_order_is_decided_in_this_method": false}, "notes_on_the_results": {"notes": ["Electrons, whose edge lies at Γ: 2.07 mₑ at 5° from [110], 3.23 at 8° from [1−10] and 50 at 4° from the normal to the ab plane, with a harmonic mean of 3.70. Their density-of-states mass, that of one band with both spins which would hold as many carriers as all their valleys do, is 3.72 mₑ. At the edge's own wavevector, the next band of its spin lies 2.82 eV higher. Among the states within 0.1 eV of the edge, that vertical distance falls to about 1.05 eV. The other spin's edge lies about 1.02 eV higher.", "HSE06 puts the valence top at zone-boundary point k = (0, 0.5, 0), so the holes' masses may differ from these.", "The gap of these bands, 1.38 eV, is well under HSE06's, 2.87, but HSE06 can overstate the gaps of such compounds, so either may be the nearer.", "The remaining notes are on the crystal's structure and ground state.", "The magnetic order is undecided, since the lowest states are too close to rank with confidence. The spins lie 7.4 Å or more apart and hardly couple, so they would be paramagnetic at all but the lowest temperatures.", "The gap depends on the order: in r²SCAN+U+rVV10 and on the same k-points, another state, with opposed spins and no net moment, has a gap that is 0.16 eV wider."], "on_the_method": {"known_error": "We have no test on magnets or on bands as narrow as its electrons', whose masses depend strongly on the functional and the U, and whose real carriers often hop as small polarons."}}, "run_times": {"this_property": ["r²SCAN+U+rVV10 single point with band energies, 5 runs (10 atoms, 144 k-points, spin-polarised): from 26 s (bands at 92 k-points) to 92 s (bands at 301 k-points) on 16 vCPUs, summing to 4.4 min.", "BoltzTraP2, band interpolation and Boltzmann transport (10 atoms, 2 bands, 624 irreducible k-points): 6 s on 4 vCPUs (Intel Xeon).", "Together these used 71 vCPU-minutes."]}}